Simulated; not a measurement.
{"material": "amorphous Cu₇₀Mo₃₀", "family": "amorphous metals", "design": {"base": "Cu", "second": "Mo", "second_percent": 30, "third": null, "third_percent": 0, "fourth": null, "fourth_percent": 0}, "nominal_atomic_percent": {"Cu": 70.0, "Mo": 30.0}, "method": "One cell of this glass, which learned potentials quenched from the melt and DFT then relaxed. One cell's values scatter about the glass's. So fast a quench leaves more disorder than a real glass has, and the composition may really crystallise or unmix. VASP then calculated the cells in r²SCAN at one k-point, without spin. A cell counts as relaxed if no force is over 0.15 eV/Å. For the moduli, our DFT code relaxed the atoms of this cell further, to a tolerance of 0.01 eV/Å, in r²SCAN at one k-point, at VASP's volume and with spin treated as in VASP. No atom moved by more than 0.05 Å. Our DFT code then relaxed the atoms again under each of six strains, at ±1%. A cell gives no moduli if an atom then moves by over 0.15 Å. One k-point is coarse for a metal, so a finer mesh could move the moduli either way. The moduli are Voigt's averages, an upper bound. Neighbours are counted within the mean of their solid-angle shells, and their means are over the atoms. The mean bond length averages each kind of bond's median. The formation energy is from the elements' crystals and molecules, whose runs had their own cutoff and k-meshes, with no correction.", "check_against_measurements": {"summary": "Against measurements on amorphous metals, this method's mean error, and its root-mean-square error in a change, were: density 3% high and 9% (31 cases); Young's modulus 9% low and 17% (58 cases, and 2 with no value). Over amorphous materials of all sorts, they were 1% high and 2% for 50 bond lengths, and 1% high and 13% for 53 coordination numbers. No formation energy or thermal conductivity was compared. Magnetisations were compared almost only for alloys rich in Fe, Co and Ni. The spins start parallel, so a dilute alloy can keep a moment here and really be no ferromagnet, as Co₄₅Y₅₅ did, with 0.12 T. Moduli for which DFT relaxed the atoms under strain, as here, weren't compared with measurements. In those that were, a learned potential proposed how the atoms shift, which relaxes them less fully, and so gives stiffer values. So this record's method is probably further below measured moduli, on average, than that comparison shows.", "properties": {"density": {"bar": "missed, with an error in a change of 9%, against a bar of 5.5% and 80% for predicting no change", "least_change_taken_as_resolved": "10%"}, "Young's modulus": {"bar": "unchecked", "least_change_taken_as_resolved": "22%"}}}, "caution": "Some of these results are doubtful; see the notes after them.", "atoms_in_the_cell": {"Cu": 70, "Mo": 30}, "density_g_per_cm3": 9.322, "youngs_modulus_gpa": 94.56, "mean_coordination": 12.4, "mean_bond_length_angstrom": 2.651, "formation_energy_ev_per_atom": 0.233, "bulk_modulus_gpa": 173.358, "shear_modulus_gpa": 33.554, "failures": [], "structure_from_the_learned_potential": {"cubic_cell_side_angstrom": 10.914, "positions_angstrom": {"Cu": [[1.426, 4.68, 6.763], [7.824, 5.265, 7.607], [9.452, 7.432, 3.714], [5.839, 0.339, 10.57], [4.978, 5.72, 4.259], [4.614, 7.32, 10.753], [2.643, 7.231, 9.109], [4.983, 10.336, 7.833], [6.828, 1.874, 4.803], [5.525, 4.252, 7.379], [10.859, 5.681, 5.207], [2.507, 0.125, 3.755], [4.066, 9.183, 3.663], [8.115, 8.977, 5.099], [8.498, 10.88, 3.536], [3.009, 0.762, 7.744], [7.147, 7.78, 0.226], [0.152, 7.282, 1.846], [6.228, 10.107, 3.686], [10.424, 9.541, 4.498], [0.202, 6.781, 9.551], [9.629, 0.875, 8.418], [8.902, 7.438, 8.238], [4.711, 1.085, 4.049], [8.386, 9.426, 9.395], [6.731, 7.322, 4.246], [1.856, 9.137, 5.259], [10.118, 10.588, 10.558], [7.761, 8.626, 2.484], [9.629, 8.122, 0.013], [5.929, 9.066, 9.628], [1.389, 5.177, 2.796], [6.978, 8.615, 7.473], [2.669, 1.767, 5.612], [4.55, 7.942, 7.888], [5.464, 7.32, 2.241], [2.409, 9.299, 7.76], [5.625, 9.541, 1.309], [6.875, 4.339, 5.291], [3.594, 5.731, 7.269], [10.094, 9.626, 1.963], [2.664, 5.228, 4.811], [7.913, 10.198, 0.703], [4.401, 3.535, 5.212], [1.097, 0.152, 9.143], [9.428, 1.079, 1.506], [3.366, 8.735, 1.412], [7.343, 5.315, 3.123], [7.151, 0.205, 8.389], [5.512, 8.819, 5.659], [3.579, 7.455, 5.542], [8.568, 5.91, 10.082], [6.364, 5.506, 0.688], [1.528, 7.125, 6.917], [8.671, 6.489, 1.545], [3.067, 7.073, 3.137], [0.972, 7.349, 4.142], [9.829, 5.077, 3.16], [6.858, 10.802, 6.049], [5.066, 1.585, 6.461], [9.085, 9.862, 7.07], [10.359, 5.74, 7.555], [10.883, 8.977, 8.464], [6.267, 6.541, 9.029], [10.305, 7.922, 6.208], [3.258, 3.266, 7.507], [5.95, 6.474, 6.445], [8.471, 6.365, 5.632], [3.766, 10.446, 5.78], [1.422, 9.227, 2.71]], "Mo": [[8.366, 3.664, 1.072], [10.886, 2.253, 10.441], [8.717, 2.724, 3.476], [5.218, 2.113, 8.893], [2.764, 2.668, 3.165], [1.411, 0.534, 1.056], [0.635, 3.121, 4.764], [1.659, 4.56, 9.331], [6.749, 1.299, 2.057], [0.071, 3.009, 2.122], [4.034, 5.144, 1.796], [0.116, 0.923, 3.676], [3.883, 0.793, 1.499], [5.296, 2.868, 0.437], [2.206, 6.332, 0.531], [10.717, 5.031, 0.522], [9.374, 3.732, 6.066], [9.404, 1.183, 5.715], [8.003, 1.784, 10.302], [2.326, 3.5, 0.87], [7.616, 2.509, 7.278], [9.602, 3.665, 8.894], [4.102, 4.785, 9.764], [0.685, 0.157, 6.473], [2.832, 1.995, 9.856], [5.697, 3.364, 2.885], [6.953, 3.917, 9.6], [0.688, 2.384, 7.628], [3.447, 10.114, 10.148], [1.316, 8.989, 10.801]]}}, "structure_relaxed_by_dft": {"cubic_cell_side_angstrom": 10.928, "positions_angstrom": {"Cu": [[1.365, 4.648, 6.76], [7.787, 5.258, 7.555], [9.437, 7.492, 3.759], [5.931, 0.367, 10.691], [4.917, 5.778, 4.273], [4.567, 7.333, 10.783], [2.62, 7.165, 9.079], [4.99, 10.332, 7.852], [6.89, 1.789, 4.824], [5.462, 4.194, 7.38], [10.879, 5.628, 5.092], [2.801, 0.013, 3.415], [4.327, 9.011, 3.663], [8.097, 9.041, 5.172], [8.604, 10.916, 3.499], [2.978, 0.718, 7.66], [7.151, 7.818, 0.299], [0.153, 7.248, 2.022], [6.308, 10.301, 3.904], [10.44, 9.556, 4.529], [0.175, 6.716, 9.431], [9.603, 0.958, 8.449], [8.881, 7.358, 8.246], [4.752, 1.238, 3.922], [8.417, 9.238, 9.526], [6.731, 7.342, 4.276], [1.959, 9.477, 5.148], [10.118, 10.603, 10.545], [7.724, 8.707, 2.562], [9.781, 8.034, 0.089], [5.901, 9.115, 9.734], [1.379, 5.191, 2.814], [6.977, 8.597, 7.59], [2.559, 1.558, 5.455], [4.571, 7.905, 7.955], [5.507, 7.297, 2.221], [2.415, 9.275, 7.78], [5.612, 9.67, 1.486], [6.833, 4.2, 5.302], [3.543, 5.716, 7.199], [10.088, 9.636, 1.944], [2.579, 5.345, 4.838], [7.934, 10.244, 0.736], [4.247, 3.574, 5.151], [1.085, 0.128, 9.167], [9.505, 1.092, 1.507], [3.349, 8.859, 1.439], [7.346, 5.284, 3.189], [7.213, 0.096, 8.611], [5.59, 8.785, 5.756], [3.498, 7.607, 5.597], [8.592, 5.943, 10.145], [6.381, 5.498, 0.69], [1.426, 7.15, 6.91], [8.639, 6.507, 1.606], [2.99, 7.12, 3.104], [1.029, 7.488, 4.392], [9.826, 5.075, 3.114], [6.879, 10.862, 6.27], [5.04, 1.684, 6.382], [9.055, 9.881, 7.195], [10.308, 5.729, 7.411], [10.889, 8.943, 8.451], [6.318, 6.567, 9.102], [10.125, 7.888, 6.196], [3.213, 3.221, 7.436], [5.92, 6.427, 6.471], [8.471, 6.101, 5.435], [4.005, 10.51, 5.647], [1.353, 9.217, 2.689]], "Mo": [[8.393, 3.697, 1.101], [0.021, 2.281, 10.466], [8.744, 2.716, 3.477], [5.188, 1.969, 8.857], [2.764, 2.715, 3.096], [1.446, 0.49, 1.021], [0.639, 3.115, 4.754], [1.652, 4.536, 9.295], [6.853, 1.372, 2.109], [0.112, 2.977, 2.153], [4.012, 5.229, 1.742], [0.327, 0.872, 3.713], [3.936, 0.984, 1.299], [5.326, 2.931, 0.313], [2.092, 6.389, 0.521], [10.765, 5.071, 0.505], [9.385, 3.603, 6.131], [9.434, 1.136, 5.695], [8.04, 1.836, 10.367], [2.322, 3.587, 0.81], [7.491, 2.483, 7.504], [9.679, 3.772, 8.951], [4.102, 4.849, 9.72], [0.537, 0.039, 6.59], [2.764, 2.045, 9.792], [5.642, 3.434, 2.826], [6.988, 3.961, 9.575], [0.702, 2.314, 7.602], [3.48, 10.217, 10.138], [1.366, 8.943, 10.708]]}}, "notes_on_the_results": {"known_limit": "A later test found that the cells of amorphous Cu₇₀Mo₃₀ have partly unmixed. On average, Cu is 90% of the atoms in a cell's richer half and 48% in the other, where a random mix would give about 77% and 63%. The means over the cells may therefore depend on their size, and needn't be a uniform film's."}, "run_times": ["tight r²SCAN relaxation in our DFT code, 6 runs (100 atoms): 29 to 76 s each on 16 vCPUs (AMD EPYC, Intel Xeon).", "r²SCAN relaxations in our DFT code at a strain of each sign, 26 runs (100 atoms): 50 to 239 s each on 16 vCPUs (AMD EPYC, Intel Xeon)."]}